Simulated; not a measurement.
{"formula": "Ba3Mg2Cu2P4", "space_group": "P-3m1", "property": "quasiparticle band gap", "method": {"name": "G₀W₀ from HSE06 with the DFT code's correction for the incomplete basis, without phonons or spin–orbit coupling, but for the values that name the coupling", "program": "The DFT code, with the basis correction from", "known_error": "In our tests on 40 compounds of Cu, G₀W₀ from HSE06 with the basis correction and the self-energy's diagonal alone missed 27 measured band gaps by 0.2 eV on average (by 5% in the median) and by 0.9 at worst, and was too wide in 20 and too narrow in 7. It lay from 0.15 eV above to 0.96 eV above the 13 measured optical gaps, which excitons can lower, and differed from them by 14% in the median. Spin–orbit coupling was included in 1 of those tests."}, "notes": ["For the gap with spin–orbit coupling, each band edge is moved as the coupling moves it in r²SCAN."], "structure": {"cell": {"a": 4.276, "c": 16.753}, "sites": [["Ba", "1a", 0, 0, 0], ["Ba", "2c", 0, 0, 0.2706], ["Mg", "2d", "1/3", "2/3", 0.4442], ["Cu", "2d", "1/3", "2/3", 0.8645], ["P", "2d", "1/3", "2/3", 0.1353], ["P", "2d", "1/3", "2/3", 0.6018]], "relaxed_in": "r²SCAN", "starting_structure": "a calculated one, made by putting other elements into a structure from the Materials Project or the Crystallography Open Database and relaxing it with the learned potential PET-OMat"}, "values": {"band_gap_eV": 1.01, "gap_type": "indirect", "valence_top_at": "Γ", "conduction_bottom_at": "L", "least_direct_gap_eV": 1.56, "least_direct_gap_at": "Γ", "numerical_error_eV": 0.25, "quasiparticle_weight_at_valence_top": 0.76, "quasiparticle_weight_at_conduction_bottom": 0.79, "gap_between_the_same_states_in_HSE06_eV": 0.73, "gap_between_the_same_states_with_bare_exchange_eV": 6.4, "band_gap_with_spin_orbit_eV": 0.99, "least_direct_gap_with_spin_orbit_eV": 1.54}, "ground_state": {"method": "r²SCAN", "program": "dft", "energy_above_hull_meV_per_atom": 8, "band_gap_eV": 0.28, "magnetic_order": "none"}, "notes_on_the_results": {"notes": ["On 72 k-points, with the screening and the empty bands cut off at 100 eV, G₀W₀'s gap is an unconverged 0.62 eV between the final edge states. Extrapolating the mesh, from 36 and 72 points, changes that by 0.00 eV. The DFT code's own correction for the incomplete basis, taken from two further runs on that finer mesh, one without it and one with it and with the program's own choice of bands and screening cutoff, changes it by +0.39 eV. The numerical error is about ±0.25 eV, mostly from the basis. The basis's share of that error isn't measured for this crystal, but is taken as 40% of the correction, and at least 0.25 eV.", "The compact d levels of Cu converge very slowly with the basis in GW, so where they form a band edge, the gap rests on the DFT code's correction for that basis, and may be off by a few tenths of an eV.", "As is usual, this G₀W₀ takes only the self-energy's diagonal, and linearises the quasiparticle equation. The weights Z are from the runs without the basis correction.", "The DFT code gives the quasiparticle levels and their correction for the basis, and our own scripts extrapolate them in k-points and interpolate them onto a denser mesh of k-points."]}, "run_times": {"this_property": ["G₀W₀@HSE06 quasiparticle energies with their ground state (11 atoms, 36 k-points, 656 bands, 100 eV screening cutoff): 24 s on 16 vCPUs (Intel Xeon).", "G₀W₀@HSE06 quasiparticle energies with their ground state (11 atoms, 72 k-points, 656 bands, 100 eV screening cutoff): 32 s on 60 vCPUs (Intel Xeon).", "r²SCAN single point with band energies (11 atoms, 144 k-points, bands at 13 k-points): 13 s on 4 vCPUs (Intel Xeon).", "G₀W₀@HSE06 quasiparticle energies without the basis correction, with their ground state (11 atoms, 72 k-points, 656 bands, 100 eV screening cutoff): 12 min on 4 vCPUs (Intel Xeon).", "G₀W₀@HSE06 quasiparticle energies with the basis correction, with their ground state (11 atoms, 72 k-points, 384 bands, 100 eV screening cutoff): 8.8 min on 4 vCPUs (Intel Xeon).", "r²SCAN+SOC single point with band energies (11 atoms, 98 k-points, with a search for the band edges over many further k-points): 11 s on 16 vCPUs (Intel Xeon).", "Together these used 2.1 vCPU-hours."]}}